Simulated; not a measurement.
{"formula": "NaFeBr4", "space_group": "P-42c", "property": "magnetic ground state among collinear orders", "method": {"name": "r²SCAN+U+rVV10 (U = 2.5 eV on Fe)", "program": "dft", "known_error": "On oxides and halides with a U in our tests, it told rightly whether a magnet has a net moment or is an antiferromagnet in 158 of 184, missed measured ordered moments by 0.3 μB on average, and gave an order to 10 of 11 that really have none. Its competing phases and elements may have used any of our builds. Put on one zero, their energies agreed within 0.13 meV per atom in nine of ten, but about one magnetic run in fifty ended in another state."}, "notes": ["The moments are spins alone, and a site's is that within a sphere whose radius is about 0.4 of its atom's shortest bond.", "In our tests on five chlorides and bromides, the gap in r²SCAN with a U was up to 1.5 eV too narrow."], "caution": "Some of these results are doubtful; see the notes after them.", "structure": {"cell": {"a": 5.868, "c": 12.158}, "sites": [["Na", "2e", 0, 0, 0], ["Fe", "2b", 0.5, 0, 0.25], ["Br", "8n", 0.2494, 0.2813, 0.6404]], "relaxed_in": "r²SCAN+U+rVV10 (U = 2.5 eV on Fe)", "starting_structure": "a calculated one from the Alexandria database"}, "values": {"magnetic_order": "antiferromagnetic", "kind_of_order_is_decided_in_this_method": true, "net_moment_μB_per_formula_unit": 0.0, "site_moments_μB": {"Fe": [3.9, -3.9], "Br": [0.13, -0.13]}, "list_of_orders": [{"order": "the ground state's order (spins opposed in half of the Fe–Fe pairs at 5.87 Å and half at 7.36 Å)", "energy_meV_per_magnetic_atom": -4.0}, {"order": "spins opposed in none of the Fe–Fe pairs at 5.87 Å and all at 7.36 Å", "energy_meV_per_magnetic_atom": -2.4}, {"order": "spins opposed in all of the Fe–Fe pairs at 5.87 Å and half at 7.36 Å", "energy_meV_per_magnetic_atom": -2.3}, {"order": "spins opposed in none of the Fe–Fe pairs at 5.87 Å and half at 7.36 Å", "energy_meV_per_magnetic_atom": -1.2}, {"order": "parallel spins", "energy_meV_per_magnetic_atom": 0}]}, "ground_state": {"method": "r²SCAN+U+rVV10", "program": "dft", "energy_above_hull_meV_per_atom": 74}, "notes_on_the_results": {"notes": ["By their coarse meshes of k-points, the list's energies can be several meV off.", "Another structure of this formula, one built by analogy with a form of NaFeCl₄, in space group P2_12_12_1, lies 52 meV per atom below the crystal.", "Spins are opposed in half of the Fe–Fe pairs at 5.87 Å and in half at 7.36 Å.", "This is the lowest state found from 11 collinear starts. The list's distances and energies, per Fe, are from rougher runs with fewer k-points, on the structure relaxed from parallel spins. With the full k-points, and relaxed only where that promised a gain, this state lies 4.0 meV per Fe below parallel spins. Relaxing this order promised next to no gain, so its structure is the one to which the parallel start relaxed. The list leaves out the state without moments, which lies at +3707."]}}